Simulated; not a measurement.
{"formula": "CaMoO4", "space_group": "I4_1/a", "property": "the cohesive energy", "method": {"name": "diffusion Monte Carlo on cohesion, starting from the crystal as relaxed in r²SCAN", "program": "QMCPACK 4.4.0; Quantum ESPRESSO 7.5", "as_run": ["QMCPACK calculated the energy by diffusion Monte Carlo, with the nodes of LDA's orbitals, for the structure that r²SCAN relaxed, and moved no atom."], "by_quantity": ["cohesive energy: diffusion Monte Carlo"], "in_general": "Fixed-node diffusion Monte Carlo on LDA's orbitals with ccECP pseudopotentials, extrapolated from two supercells and two time steps, without vibrations or spin–orbit coupling. In our tests this set-up missed twelve simple crystals' measurements without zero-point energy (Goldzak et al., 2022) by 0.05 eV per atom on average and 0.12 at most. r²SCAN's average was 0.06. This set-up missed some compounds of Ti or later groups' metals by up to 0.8. Quantum ESPRESSO gives the crystal's orbitals and size corrections, and QMCPACK its energy. The free atoms are QMCPACK's on PySCF's orbitals, or PySCF's alone for H, Li, Be, Na and Mg. Our own scripts extrapolate the energies.", "caveats": ["In our tests, compounds of Nb, Mo, Rh, Pd, W and Pt were bound too weakly, by up to 1.5 eV for each such atom, so the cohesive energy of CaMoO₄ may be up to 0.25 eV per atom too low, beyond its error.", "The error is that of the walks' statistics and of the extrapolation from two supercells to an endless crystal, with an allowance for the fixed nodes and the pseudopotentials. That allowance, 0.06 eV per atom, mostly cancels between two forms of one formula. But a run scatters by about 0.02, or about its statistical error where that is larger, and such scatter doesn't cancel."]}, "notes": ["QMCPACK calculated the energy by diffusion Monte Carlo, with the nodes of LDA's orbitals, for the structure that r²SCAN relaxed, and moved no atom.", "The error is that of the walks' statistics and of the extrapolation from two supercells to an endless crystal, with an allowance for the fixed nodes and the pseudopotentials. That allowance, 0.06 eV per atom, mostly cancels between two forms of one formula. But a run scatters by about 0.02, or about its statistical error where that is larger, and such scatter doesn't cancel. The statistical error is a chosen aim, which longer walks would lower."], "caution": "Some of these results are doubtful; see the notes after them.", "values": {"cohesive_energy_by_diffusion_Monte_Carlo_in_eV_per_atom": 5.65, "correction_by_diffusion_Monte_Carlo_to_the_cohesive_energy_in_eV_per_atom": null}, "structure": {"origin_choice": 2, "cell": {"a": 5.226, "c": 11.383}, "sites": [["Ca", "4a", 0, 0.25, 0.125], ["Mo", "4b", 0, 0.25, 0.625], ["O", "16f", 0.1506, 0.0075, 0.7097]], "relaxed_in": "r²SCAN", "starting_structure": "a measured one from the Crystallography Open Database"}, "notes_on_the_results": {"notes": ["Cohesive energy by diffusion Monte Carlo: 5.65 ± 0.09 eV per atom, from free atoms with the same pseudopotentials, without zero-point motion.", "r²SCAN itself gives 5.93 eV per atom. The difference, −0.28, doesn't count as a correction, since this set-up may have a larger error for such a compound.", "The walks were in supercells of 12 and 36 atoms at a time step of 0.025 Ha⁻¹, and in the smaller at 0.05 too. Their cohesive energies were first corrected in LDA, by −0.017 and −0.007 eV per atom for their k-points, and by −0.652 and −0.217 for their size, after Kwee, Zhang and Krakauer (2008). The extrapolation to an endless crystal then changes the larger's by +0.014, and that to no time step by −0.069. The walks' statistics alone give an error of 0.051. In our tests, compounds of Nb, Mo, Rh, Pd, W and Pt were bound too weakly, by up to 1.5 eV for each such atom, so the cohesive energy of CaMoO₄ may be up to 0.25 eV per atom too low, beyond its error."], "on_the_method": {"uncertainty_of_the_calculation": {"cohesive energy": "0.09 eV per atom"}}}, "run_times": {"this_calculation": ["Quantum ESPRESSO, LDA ground states without and with the KZK finite-size correction (12 atoms, 4×4×4 k-mesh, 420 Ry cutoff): 5.6 min on 16 vCPUs (AMD EPYC)."]}}